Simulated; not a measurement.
{"material": "In(101) on LiAlO₂(100) (γ-LiAlO₂ structure)", "family": "metal films on oxides and halides", "design": {"metal": "In(101)", "substrate": "LiAlO2(100)"}, "interface": "In(101) on LiAlO₂(100) (γ-LiAlO₂ structure)", "metal_structure": "body-centred tetragonal", "model": "A clean film on a clean face, at 0 K. It is strained to a common cell with at least six of its atoms to a layer, and never to a smaller one or a multiple of that, even where the two lattices match, so it usually meets the face at many different sites. The work of adhesion is the work to part them, or twice the metal's surface energy if that is less. The contact angle follows from it by the Young–Dupré equation.", "method": "r²SCAN+rVV10 with PAW, in the DFT code. The learned potential PET-MAD searched for the face's reconstruction and the film's placing, and DFT relaxed the lowest that it found, with the ceramic's lower half held and the film's outer layers rigid. There is no dipole correction. The search had left different reconstructions on the slab's top and its underside, and the film was laid on each. The first is the top's, and the second is the underside's, copied to the top. The work is counted from the more stable interface, which is the second, to the lower of the two bare slabs and of the two free films. The structures, the distances and the work before the sides relax are that interface's. The ceramic's surface energy is that of a slab with the lower of those two reconstructions on both sides, by r²SCAN+rVV10, with its own PAW datasets and a smooth cutoff centred on 540 eV. Each material's crystal, the ceramic's surface energy and the metal's were calculated once beforehand, and aren't among this design's timed runs. The crystals are from the DFT code, and a surface energy whose method isn't given above is from the DFT code.", "check_against_measurements": {"summary": "The work of adhesion was compared with published wetting, mostly read at second hand (Harding 1970, Ogino 1973, Li 1992, Gladkikh 2015, and others). Nearly all is of liquid drops, whose works were divided by 0.78, the median ratio of the liquids' measured tensions to the calculated surface energies. On 46 pairs, changes were 0.73 J/m² off, against 0.84 for predicting none, but changes of substrate alone were no better than predicting none, and Fe, Co and Ni on silica came out about 1 J/m² too low. So the least change is supported only for a change of metal. A single contact angle, fitted to all pairs, does better, at 0.60. Pairs that reacted in the laboratory were left out, though some are allowed here, such as Ti on MgO. The angle was not scored, and the height and the barrier are unchecked. Three pairs that were found later, on Y₂O₃ and BaTiO₃, were missed by 0.4 to 0.6 J/m², and leave those figures nearly as they are. Only 16 of the listed crystals were compared, so the rest are unchecked, as are films of Sb, Bi and compounds.", "properties": {"work of adhesion": {"bar": "missed, with an error in a change of 0.73 J/m² where at most 0.45 was allowed, and 73% of signs right where 80% were needed", "least_change_taken_as_resolved": "0.8 J/m²"}}, "failed": {"a work of adhesion's change between two substrates": "an error in a change of 0.68 J/m², against a bar of 0.45 and 0.60 for predicting no change"}}, "caution": "Some of these results are doubtful; see the notes after them.", "work_of_adhesion_J_per_m2": 0.36, "work_to_part_J_per_m2": 0.36, "work_to_part_before_sides_relax_J_per_m2": 1.37, "work_to_part_by_PET_MAD_J_per_m2": null, "given_back_as_sides_relax_J_per_m2": {"film": 0.17, "ceramic": 0.84}, "contact_angle_degrees": 108, "metal_surface_energy_J_per_m2": 0.52, "ceramic_surface_energy_mean_of_both_faces_J_per_m2": 1.15, "first_layer_above_highest_ceramic_atom_angstrom": 2.58, "first_layer_to_nearest_ceramic_atom": {"In–O": {"least_angstrom": 2.17, "mean_angstrom": 3.03, "film_atoms": 10, "film_atoms_near_the_least": 3, "near_means_within_angstrom": 0.35}, "In–Al": {"least_angstrom": 2.93, "mean_angstrom": 3.35, "film_atoms": 10, "film_atoms_near_the_least": 3, "near_means_within_angstrom": 0.35}, "In–Li": {"least_angstrom": 3.07, "mean_angstrom": 3.45, "film_atoms": 10, "film_atoms_near_the_least": 4, "near_means_within_angstrom": 0.35}}, "in_the_top_angstrom_of_a_cell_of_the_bare_face": "4 O, 2 Li and 2 Al, for the reconstruction under the film", "area_angstrom2": 96.2, "film_principal_strains": [0.0592, -0.0442], "angle_as_laid_between_film_shortest_in_plane_bond_and_face_shortest_repeat_degrees": 0.0, "k_mesh": [4, 2, 1], "electron_barrier_with_HSE06_edges_eV": 2.54, "ceramic_HSE06_gap_on_its_mesh_eV": 6.6, "barrier_range_over_the_middle_atoms_eV": 0.48, "barrier_definition": "The bulk's HSE06 conduction edge, lined up on the electrostatic potential at the slab's middle atoms, less the slab's r²SCAN+rVV10 Fermi level. The range is the span of those atoms' line-ups. That span is between single sites of a thin, relaxed slab, and isn't the mean's error. In 173 test designs the innermost atoms alone moved the mean by at most about 0.25 eV.", "crystals": ["LiAlO₂ is indexed in P41212, with a = 5.143 Å, c = 6.233 Å, as DFT relaxed it. It started from the Crystallography Open Database's entry 4002659, which PET-MAD relaxed first."], "structure_relaxed_by_PET_MAD": {"cell_angstrom": [[0.0, 6.233, 0.0], [-15.428, 0.0, 0.0], [0.0, 0.0, 30.18]], "elements": ["O", "O", "O", "Al", "Al", "Al", "Li", "Li", "Li", "O", "O", "O", "O", "O", "O", "Li", "Li", "Li", "Al", "Al", "Al", "O", "O", "O", "O", "O", "O", "Al", "Al", "Al", "Li", "Li", "Li", "O", "O", "O", "O", "O", "O", "Li", "Li", "Li", "Al", "Al", "Al", "O", "O", "O", "O", "O", "O", "Al", "Al", "Al", "Li", "Li", "Li", "O", "O", "O", "O", "O", "O", "Li", "Li", "Li", "Al", "Al", "Al", "O", "O", "O", "O", "O", "O", "Al", "Al", "Al", "Li", "Li", "Li", "O", "O", "O", "O", "O", "O", "Li", "Li", "Li", "Al", "Al", "Al", "O", "O", "O", "In", "In", "In", "In", "In", "In", "In", "In", "In", "In", "In", "In", "In", "In", "In", "In", "In", "In", "In", "In", "In", "In", "In", "In", "In", "In", "In", "In", "In", "In", "In", "In", "In", "In", "In", "In", "In", "In", "In", "In"], "positions_angstrom": [[-6.729, 4.711, 5.5], [-1.586, 4.711, 5.5], [-11.872, 4.711, 5.5], [-8.494, 1.472, 5.856], [-3.351, 1.472, 5.856], [-13.637, 1.472, 5.856], [-8.514, 4.626, 5.553], [-3.371, 4.626, 5.553], [-13.657, 4.626, 5.553], [-6.823, 1.396, 5.662], [-1.681, 1.396, 5.662], [-11.966, 1.396, 5.662], [-9.425, 0.061, 5.994], [-4.282, 0.061, 5.994], [-14.568, 0.061, 5.994], [-6.071, 3.12, 5.992], [-0.928, 3.12, 5.992], [-11.214, 3.12, 5.992], [-6.055, 6.111, 6.153], [-0.912, 6.111, 6.153], [-11.198, 6.111, 6.153], [-9.229, 2.955, 6.252], [-4.086, 2.955, 6.252], [-14.372, 2.955, 6.252], [-6.168, 6.112, 7.959], [-1.026, 6.112, 7.959], [-11.311, 6.112, 7.959], [-9.43, 3.137, 8.02], [-4.287, 3.137, 8.02], [-14.573, 3.137, 8.02], [-9.396, 6.19, 8.099], [-4.254, 6.19, 8.099], [-14.539, 6.19, 8.099], [-6.012, 3.225, 8.186], [-0.87, 3.225, 8.186], [-11.155, 3.225, 8.186], [-8.567, 4.545, 8.563], [-3.424, 4.545, 8.563], [-13.71, 4.545, 8.563], [-6.755, 1.558, 8.671], [-1.612, 1.558, 8.671], [-11.898, 1.558, 8.671], [-6.813, 4.675, 8.729], [-1.671, 4.675, 8.729], [-11.956, 4.675, 8.729], [-8.781, 1.688, 8.777], [-3.638, 1.688, 8.777], [-13.924, 1.688, 8.777], [-6.673, 4.805, 10.497], [-1.521, 4.806, 10.501], [-11.816, 4.805, 10.496], [-8.629, 1.557, 10.542], [-3.487, 1.551, 10.537], [-13.769, 1.564, 10.546], [-8.668, 4.671, 10.611], [-3.527, 4.667, 10.613], [-13.811, 4.676, 10.605], [-6.884, 1.437, 10.756], [-1.741, 1.438, 10.768], [-12.023, 1.44, 10.754], [-9.45, 0.122, 11.112], [-4.31, 0.118, 11.105], [-14.591, 0.13, 11.122], [-6.099, 3.126, 11.199], [-0.945, 3.125, 11.221], [-11.229, 3.13, 11.206], [-6.051, -0.005, 11.294], [-0.905, -0.004, 11.31], [-11.19, -0.005, 11.292], [-9.256, 2.981, 11.353], [-4.133, 2.972, 11.332], [-14.394, 2.988, 11.369], [-6.196, 6.113, 13.066], [-1.043, 6.104, 13.086], [-11.345, 6.11, 13.062], [-9.372, 3.114, 13.124], [-4.242, 3.1, 13.1], [-14.505, 3.102, 13.143], [-14.46, 0.01, 13.183], [-9.334, 0.011, 13.204], [-4.19, 0.006, 13.171], [-5.995, 3.259, 13.322], [-0.831, 3.247, 13.371], [-11.131, 3.264, 13.314], [-8.554, 4.568, 13.654], [-3.407, 4.56, 13.571], [-13.689, 4.559, 13.706], [-6.873, 1.581, 13.612], [-1.722, 1.571, 13.653], [-11.986, 1.582, 13.591], [-6.848, 4.692, 13.84], [-1.706, 4.678, 13.838], [-11.969, 4.692, 13.858], [-8.742, 1.68, 13.902], [-3.597, 1.674, 13.877], [-13.851, 1.663, 13.882], [-8.833, 7.884, 16.076], [-6.267, 9.466, 16.613], [-11.318, 6.188, 16.527], [-11.39, 9.484, 16.646], [-14.722, 4.798, 16.541], [-13.846, 7.79, 16.054], [-18.018, 4.992, 16.659], [-16.553, 8.278, 16.964], [-6.349, 6.157, 16.547], [-19.279, 7.81, 16.038], [-7.185, 3.435, 19.436], [-5.682, 6.617, 19.413], [-10.189, 3.357, 19.391], [-8.792, 6.402, 19.108], [-13.314, 3.492, 19.26], [-11.897, 6.559, 19.422], [-16.391, 3.678, 19.41], [-14.949, 6.677, 19.314], [-19.509, 3.574, 19.095], [-18.079, 6.719, 19.343], [-7.209, 5.252, 21.981], [-5.666, 8.368, 21.981], [-10.295, 5.252, 21.981], [-8.752, 8.368, 21.981], [-13.381, 5.252, 21.981], [-11.838, 8.368, 21.981], [-16.466, 5.252, 21.981], [-14.923, 8.368, 21.981], [-19.552, 5.252, 21.981], [-18.009, 8.368, 21.981], [-8.752, 4.011, 24.68], [-7.209, 7.128, 24.68], [-11.838, 4.011, 24.68], [-10.295, 7.128, 24.68], [-14.923, 4.011, 24.68], [-13.381, 7.128, 24.68], [-18.009, 4.011, 24.68], [-16.466, 7.128, 24.68], [-5.666, 4.011, 24.68], [-19.552, 7.128, 24.68]]}, "structure_relaxed_by_DFT": {"cell_angstrom": [[0.0, 6.233, 0.0], [-15.428, 0.0, 0.0], [0.0, 0.0, 30.18]], "elements": ["O", "O", "O", "Al", "Al", "Al", "Li", "Li", "Li", "O", "O", "O", "O", "O", "O", "Li", "Li", "Li", "Al", "Al", "Al", "O", "O", "O", "O", "O", "O", "Al", "Al", "Al", "Li", "Li", "Li", "O", "O", "O", "O", "O", "O", "Li", "Li", "Li", "Al", "Al", "Al", "O", "O", "O", "O", "O", "O", "Al", "Al", "Al", "Li", "Li", "Li", "O", "O", "O", "O", "O", "O", "Li", "Li", "Li", "Al", "Al", "Al", "O", "O", "O", "O", "O", "O", "Al", "Al", "Al", "Li", "Li", "Li", "O", "O", "O", "O", "O", "O", "Li", "Li", "Li", "Al", "Al", "Al", "O", "O", "O", "In", "In", "In", "In", "In", "In", "In", "In", "In", "In", "In", "In", "In", "In", "In", "In", "In", "In", "In", "In", "In", "In", "In", "In", "In", "In", "In", "In", "In", "In", "In", "In", "In", "In", "In", "In", "In", "In", "In", "In"], "positions_angstrom": [[-6.729, 4.711, 5.5], [-1.586, 4.711, 5.5], [-11.872, 4.711, 5.5], [-8.494, 1.472, 5.856], [-3.351, 1.472, 5.856], [-13.637, 1.472, 5.856], [-8.514, 4.626, 5.553], [-3.371, 4.626, 5.553], [-13.657, 4.626, 5.553], [-6.823, 1.396, 5.662], [-1.681, 1.396, 5.662], [-11.966, 1.396, 5.662], [-9.425, 0.061, 5.994], [-4.282, 0.061, 5.994], [-14.568, 0.061, 5.994], [-6.071, 3.12, 5.992], [-0.928, 3.12, 5.992], [-11.214, 3.12, 5.992], [-6.055, 6.111, 6.153], [-0.912, 6.111, 6.153], [-11.198, 6.111, 6.153], [-9.229, 2.955, 6.252], [-4.086, 2.955, 6.252], [-14.372, 2.955, 6.252], [-6.168, 6.112, 7.959], [-1.026, 6.112, 7.959], [-11.311, 6.112, 7.959], [-9.43, 3.137, 8.02], [-4.287, 3.137, 8.02], [-14.573, 3.137, 8.02], [-9.396, 6.19, 8.099], [-4.254, 6.19, 8.099], [-14.539, 6.19, 8.099], [-6.012, 3.225, 8.186], [-0.87, 3.225, 8.186], [-11.155, 3.225, 8.186], [-8.567, 4.545, 8.563], [-3.424, 4.545, 8.563], [-13.71, 4.545, 8.563], [-6.755, 1.558, 8.671], [-1.612, 1.558, 8.671], [-11.898, 1.558, 8.671], [-6.813, 4.675, 8.729], [-1.671, 4.675, 8.729], [-11.956, 4.675, 8.729], [-8.781, 1.688, 8.777], [-3.638, 1.688, 8.777], [-13.924, 1.688, 8.777], [-6.684, 4.802, 10.493], [-1.528, 4.803, 10.502], [-11.819, 4.803, 10.493], [-8.63, 1.561, 10.542], [-3.491, 1.55, 10.538], [-13.777, 1.563, 10.549], [-8.664, 4.673, 10.62], [-3.52, 4.662, 10.637], [-13.814, 4.675, 10.615], [-6.885, 1.437, 10.738], [-1.746, 1.432, 10.767], [-12.028, 1.441, 10.749], [-9.449, 0.122, 11.097], [-4.313, 0.111, 11.084], [-14.597, 0.124, 11.116], [-6.11, 3.128, 11.208], [-0.954, 3.128, 11.241], [-11.229, 3.134, 11.227], [-6.054, -0.008, 11.283], [-0.913, -0.011, 11.323], [-11.191, -0.006, 11.284], [-9.256, 2.987, 11.345], [-4.157, 2.969, 11.311], [-14.407, 2.992, 11.35], [-6.188, 6.116, 13.046], [-1.035, 6.098, 13.099], [-11.328, 6.11, 13.045], [-9.352, 3.118, 13.124], [-4.241, 3.105, 13.082], [-14.5, 3.11, 13.129], [-14.455, -0.009, 13.17], [-9.322, 0.008, 13.174], [-4.18, 0.01, 13.123], [-5.99, 3.274, 13.338], [-0.824, 3.265, 13.366], [-11.11, 3.27, 13.328], [-8.534, 4.573, 13.634], [-3.401, 4.569, 13.504], [-13.657, 4.552, 13.659], [-6.859, 1.581, 13.595], [-1.699, 1.579, 13.652], [-11.98, 1.586, 13.561], [-6.831, 4.717, 13.872], [-1.716, 4.683, 13.871], [-11.944, 4.705, 13.875], [-8.718, 1.67, 13.859], [-3.578, 1.67, 13.822], [-13.839, 1.654, 13.826], [-8.814, 7.704, 16.038], [-6.232, 9.221, 16.662], [-11.254, 6.0, 16.474], [-11.43, 9.251, 16.706], [-14.596, 4.7, 16.653], [-13.864, 7.641, 15.983], [-18.064, 4.878, 16.647], [-16.541, 8.255, 16.915], [-6.286, 5.963, 16.486], [-19.236, 7.669, 15.972], [-7.181, 3.427, 19.373], [-5.728, 6.587, 19.294], [-10.114, 3.298, 19.302], [-8.85, 6.294, 19.045], [-13.28, 3.406, 19.261], [-11.959, 6.536, 19.28], [-16.337, 3.771, 19.268], [-14.992, 6.737, 19.225], [-19.474, 3.463, 19.096], [-18.126, 6.695, 19.216], [-7.206, 5.268, 21.792], [-5.663, 8.384, 21.792], [-10.292, 5.268, 21.792], [-8.749, 8.384, 21.792], [-13.377, 5.268, 21.792], [-11.834, 8.384, 21.792], [-16.463, 5.268, 21.792], [-14.92, 8.384, 21.792], [-19.549, 5.268, 21.792], [-18.006, 8.384, 21.792], [-8.749, 4.027, 24.491], [-7.206, 7.143, 24.491], [-11.835, 4.027, 24.491], [-10.292, 7.143, 24.491], [-14.92, 4.027, 24.491], [-13.377, 7.143, 24.491], [-18.006, 4.027, 24.491], [-16.463, 7.143, 24.491], [-5.663, 4.027, 24.491], [-19.549, 7.143, 24.491]]}, "notes_on_the_results": {"warnings": ["The first layer's atoms have moved sideways against one another by 1.1 Å in rms, so that layer has turned or rearranged under the rest of the film, and the results are for that structure.", "The interface on the other reconstruction lies within 0.1 J/m² of this one, which is too near to tell which would form. It has a height of 2.98 Å. It has a barrier of 2.09 eV.", "The film lies on a reconstruction that, when bare, is 0.44 J/m² above the other. The work to part assumes that the face has time to rebuild as it's bared, and would be 0.80 J/m² if it hadn't.", "The face's reconstructions come from short searches, so the film or the bare face may prefer yet another."], "why_null": "work_to_part_by_PET_MAD_J_per_m2 wasn't calculated for the slabs that give the work to part."}, "run_times": ["search of a film's placings with PET-MAD (136 atoms): 71 s on 16 vCPUs (Intel Xeon).", "r²SCAN+rVV10 relaxation of a slab, 5 runs (40 to 136 atoms): 60 to 342 s each on 16 vCPUs (AMD EPYC).", "r²SCAN+rVV10 single point of a bare slab, 2 runs (96 atoms): 64 to 99 s each on 16 vCPUs (Intel Xeon).", "r²SCAN+rVV10 single point of a bare film in the DFT code, 2 runs (40 atoms): 31 to 40 s each on 16 vCPUs (Intel Xeon).", "r²SCAN+rVV10 single point of a joined cell, 2 runs (136 atoms): 74 to 128 s each on 16 vCPUs (Intel Xeon).", "r²SCAN+rVV10 single point of a crystal (16 atoms): 6 s on 16 vCPUs (Intel Xeon).", "HSE06 single point of a crystal (16 atoms): 14 s on 16 vCPUs (Intel Xeon).", "search of a film's placings with PET-MAD (136 atoms): 150 s on 16 vCPUs (AMD EPYC).", "r²SCAN+rVV10 relaxation of a joined cell (136 atoms): 293 s on 16 vCPUs (Intel Xeon).", "r²SCAN+rVV10 relaxation of a bare slab, 2 runs (96 atoms): 149 to 737 s each on 16 vCPUs (Intel Xeon).", "r²SCAN+rVV10 relaxation of a bare film in the DFT code, 2 runs (40 atoms): 298 to 496 s each on 16 vCPUs (Intel Xeon)."]}